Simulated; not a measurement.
{"formula": "Sr2Au4SnSi3", "space_group": "P-4m2", "property": "electric field gradients and quadrupole couplings", "method": {"name": "r²SCAN", "program": "dft", "known_error": "These runs use's own PAW data, which differ from the ground state's."}, "notes": ["The gradients are for atoms at rest. Vzz is the tensor's principal value of largest size. A coupling is the size of eQVzz/h, for the isotope's tabulated quadrupole moment Q (Stone, IAEA, INDC(NDS)-0833, 2021). A site's number counts its element's sites in the structure's order.", "Spin–orbit coupling is left out, which can move the gradients at and beside Au and Sn. In our tests it moved some heavy elements' by next to nothing, and Bi's in Bi₂Se₃ by over half."], "caution": "Some of these results are doubtful; see the notes after them.", "values": {"sites": {"Sr": {"Vzz_1e21_V_per_m2": 2.43, "asymmetry": 0.09, "isotope": "87Sr", "quadrupole_coupling_size_MHz": 17.9, "highest_NQR_line_MHz": 2.99}, "Au1": {"Vzz_1e21_V_per_m2": -6.15, "asymmetry": 0.0, "Vzz_axis": "along c", "isotope": "197Au", "quadrupole_coupling_size_MHz": 81.3, "highest_NQR_line_MHz": 40.6}, "Au2": {"Vzz_1e21_V_per_m2": -6.07, "asymmetry": 0.0, "Vzz_axis": "along c", "isotope": "197Au", "quadrupole_coupling_size_MHz": 80.2, "highest_NQR_line_MHz": 40.1}, "Au3": {"Vzz_1e21_V_per_m2": -12.3, "asymmetry": 0.19, "Vzz_axis": "along c (towards a neighbouring Si)", "isotope": "197Au", "quadrupole_coupling_size_MHz": 163, "highest_NQR_line_MHz": 82.0}, "Sn": {"Vzz_1e21_V_per_m2": -14.8, "asymmetry": 0.0}, "Si1": {"Vzz_1e21_V_per_m2": -2.74, "asymmetry": 0.0}, "Si2": {"Vzz_1e21_V_per_m2": -0.21, "asymmetry": 0.83}}}, "structure": {"cell": {"a": 4.433, "c": 10.795}, "sites": [["Sr", "2g", 0, 0.5, 0.2385], ["Au", "1a", 0, 0, 0], ["Au", "1b", 0.5, 0.5, 0], ["Au", "2g", 0, 0.5, 0.6504], ["Sn", "1c", 0.5, 0.5, 0.5], ["Si", "1d", 0, 0, 0.5], ["Si", "2g", 0, 0.5, 0.8769]], "relaxed_in": "r²SCAN", "starting_structure": "a calculated one from the Alexandria database"}, "ground_state": {"method": "r²SCAN", "program": "dft", "energy_above_hull_meV_per_atom": 44, "magnetic_order": "none"}, "notes_on_the_results": {"notes": ["At Au1, a coarser mesh of k-points changes the gradient by 6%.", "By Löwdin's projections in the DFT code, Au1's d orbitals hold 9.58 electrons, and dxy + dx²−y² − (dxz + dyz)/2 − dz² is +0.01, with z along the axis of Vzz; Au2's d orbitals hold 9.58 electrons, and dxy + dx²−y² − (dxz + dyz)/2 − dz² is +0.01, with z along the axis of Vzz; Au3's d orbitals hold 9.56 electrons, and dxy + dx²−y² − (dxz + dyz)/2 − dz² is +0.03, with z along the axis of Vzz. These counts move charge from anions to cations, so they compare only between sites with like neighbours, and to about 0.03 electron. A positive imbalance makes Vzz more positive, but uneven p orbitals, which aren't counted, often outweigh it.", "The gradient at Au1, Au2 and Au3 is less sure than the known error says. Those of linear gold(I) were 11 to 38% too small, and those of square-planar gold(III) up to 1.9 mm/s off, most of all where the measured one is near zero.", "At Sr, Sn, Si1 and Si2, a coarser mesh of k-points may change the gradient by up to a quarter, or by 0.04 × 10²¹ V/m² where it is small.", "Where the asymmetry is near 1, Vzz's sign and axis say little."]}, "run_times": {"this_property": ["r²SCAN single point with electric field gradients (10 atoms, 1,960 k-points): 2.1 min on 4 vCPUs (Intel Xeon).", "r²SCAN single point with electric field gradients on a coarser k-mesh as a check (10 atoms, 864 k-points): 84 s on 4 vCPUs (Intel Xeon).", "r²SCAN single point (10 atoms, 384 k-points): 20 s on 4 vCPUs (AMD EPYC).", "Together these used 15 vCPU-minutes."]}}